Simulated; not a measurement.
{"formula": "C20H10Br2N2", "space_group": "C2/c", "property": "refractive index and optical absorption", "method": {"name": "r²SCAN+rVV10 by independent particles, moved to HSE06's gap, without excitons, local fields, phonons or spin–orbit coupling", "program": "dft", "known_error": "In our tests on three crystals of molecules or rare-gas atoms the refractive index was 6 to 9% too high, partly because their relaxed cells are denser than the measured ones."}, "notes": ["Local fields, which are strong in a molecule or a molecular ion, would lower the index most along its bonds, and can halve the birefringence.", "The onsets rest on HSE06's gap, which is too narrow in such crystals, and leave out excitons, which lower a real edge and so take back much of that error, or reverse it. In our two tests, that gap lay 0.3 and 0.4 eV above the measured edge of absorption.", "Coordinates of k are in the reciprocal axes of the conventional cell."], "caution": "The crystal's structure or ground state is in some doubt; see the notes after the results.", "values": {"refractive_index_at_long_wavelengths": 2.07, "electronic_permittivity": 4.3, "refractive_index_at_589_nm": 2.28, "refractive_index_at_589_nm_by_polarisation": {"at 27° from a": 1.6, "at 21° from c": 2.31, "along b": 2.77}, "birefringence_at_long_wavelengths": 0.862, "birefringence_at_589_nm": 1.176, "abbe_number": null, "onset_of_direct_absorption_at_1_per_μm_eV": 2.37, "onset_above_band_gap_eV": 0.02, "onset_of_direct_absorption_at_10_per_μm_eV": 2.87, "direct_absorption_at_589_nm_per_μm": 0, "efficiency_of_an_ideal_solar_cell_0.5_μm_thick_by_direct_absorption_percent": 12.8}, "structure": {"cell": {"a": 3.831, "b": 26.486, "c": 14.615, "beta": 96.32}, "sites": [["C", "8f", 0.0607, 0.1852, 0.2058], ["C", "8f", 0.0665, 0.094, 0.2063], ["C", "8f", 0.0683, 0.0079, 0.2062], ["C", "8f", 0.0701, 0.0859, 0.7055], ["C", "8f", 0.1248, 0.1405, 0.1633], ["C", "8f", 0.1356, 0.0397, 0.6622], ["C", "8f", 0.1454, 0.1308, 0.6603], ["C", "8f", 0.1682, 0.416, 0.4675], ["C", "8f", 0.2274, 0.3701, 0.4247], ["C", "8f", 0.2354, 0.4605, 0.4238], ["H", "8f", 0.0674, 0.4172, 0.5339], ["H", "8f", 0.1071, 0.1669, 0.6922], ["H", "8f", 0.1739, 0.3348, 0.4581], ["H", "8f", 0.1934, 0.4967, 0.4549], ["H", "8f", 0.2185, 0.1401, 0.096], ["N", "8f", 0.1346, 0.0506, 0.1642], ["Br", "8f", 0.1418, 0.2458, 0.1438]], "relaxed_in": "r²SCAN+rVV10", "starting_structure": "a measured one from the Crystallography Open Database"}, "ground_state": {"method": "r²SCAN+rVV10", "program": "dft", "energy_above_hull_meV_per_atom": 288, "magnetic_order": "none"}, "notes_on_the_results": {"notes": ["Every transition is moved up by 0.60 eV, which makes the least direct gap 2.35 eV, as in HSE06. That is also its band gap.", "The transition across r²SCAN+rVV10's least direct gap, at the zone-boundary point k = (0.5, 0.5, 0), is weak: its Kane energy 2|p|²/m is 0.11 eV, as a mean over polarisations. The first transition at that point whose mean Kane energy is 1 eV or more lies 0.93 eV higher.", "Some polarisation reaches 1 per μm at 2.35 eV, and at 3.21 eV all of them do, a spread of 0.86 eV. The first polarisation lies at 7° from c and the last at 28° from a, 75° apart.", "Up to 9 eV, the mean ε₂, smoothed by 0.1 eV, has 6 peaks, of which the lowest in energy and the most prominent are 5.6 at 3.3 eV, 6.7 at 4.2 eV, 4.8 at 4.7 eV and 2.7 at 5.6 eV.", "The mean index rises by 0.2437 from 656 to 486 nm, for an Abbe number of 5.2, which doesn't count, since the crystal absorbs at or near those wavelengths.", "Sunlight (AM1.5G) offers 8.2 mA/cm² above the band gap of 2.35 eV, of which a film 500 nm thick on a mirror, with no reflection at its front, absorbs 6.8. With only the radiative loss of a perfect absorber with that gap, a film's efficiency would be 12.8%.", "The remaining notes are on the crystal's structure and ground state.", "In our tests on crystals of molecules, so narrow a gap in r²SCAN+rVV10 was typically 25 to 40% narrower than HSE06's, which may itself be too narrow."]}, "run_times": {"this_property": ["HSE06 single point with band energies (68 atoms, 15 k-points, bands at 5 k-points): 74 s on 32 vCPUs (Intel Xeon).", "r²SCAN+rVV10 single point with independent-particle optics (68 atoms, 45 k-points, 286 bands, k·p interpolation between the k-points): 83 s on 16 vCPUs (Intel Xeon).", "r²SCAN+rVV10 single point with independent-particle optics (68 atoms, 45 k-points, 1 k-point for the optics, 90 empty bands): 42 s on 16 vCPUs (Intel Xeon).", "Together these used 73 vCPU-minutes."]}}